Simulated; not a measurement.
{"formula": "Hf3ZrO8", "space_group": "I-42m", "property": "orbital make-up of the electronic states", "method": {"name": "r²SCAN, with Löwdin's projections of the states", "program": "our DFT code", "known_error": "In our tests on 61 crystals, our DFT code and VASP agreed within 0.05 eV on a centre and 1 point on a share nine times in ten, but another choice of orbitals often changes a share by 10 to 60% of itself, and typically moves a centre by 0.1 eV, or by 0.3 for an early metal's d and 0.7 for a metal's p."}, "notes": ["Our DFT code projects the states on free atoms' orbitals, made orthogonal by Löwdin's method, and our own script averages over energy, so counts and shares are approximate.", "A shell's centre is the mean energy of the middle 80% of its filled states, over all its element's atoms, and its marks are the means around their 10% and 90% points. Its count includes its share of the bonds, so a formally empty shell has one too.", "What a shell has below the lowest energy that is counted, as in the 2s bands of N, O and F, is left out, so its count can be short.", "Energies are from the valence-band top, and states are counted down to −12 eV. A shell may have gaps between its marks, so its centre is a mean and needn't be a level. Weight in a distant band can pull a mark far out, and the centre too.", "The shares of the highest filled and the lowest empty state are means over any states that are degenerate with them. Those within 0.3 eV can differ, since a flatter band nearby can outweigh that state.", "The rest of the states lies in shells that aren't named, such as most elements' outer s, or in no orbital, as between the atoms. Most metals' empty p shells aren't projected on, so their neighbours' counts and shares take in part of that weight.", "These states are calculated without spin–orbit coupling, which would split Hf 5d.", "The remaining notes are on the crystal's structure and ground state.", "The gap in r²SCAN is typically 20 to 30% too narrow, by our tests."], "values": {"filled_shells": {"Hf 5d": {"electrons_per_atom": 1.6, "centre_eV": -3.2, "lower_mark_eV": -4.5, "upper_mark_eV": -1.0}, "Zr 4d": {"electrons_per_atom": 1.7, "centre_eV": -3.14, "lower_mark_eV": -4.5, "upper_mark_eV": -0.9}, "O 2p": {"electrons_per_atom": 4.9, "centre_eV": -2.18, "lower_mark_eV": -4.3, "upper_mark_eV": -0.4}}, "shares_within_0.3_eV_of_the_valence_band_top_percent": {"O 2p": 95, "Hf 5d": 2, "Zr 4d": 1, "the rest": 2}, "shares_within_0.3_eV_of_the_conduction_band_bottom_percent": {"Zr 4d": 70, "Hf 5d": 19, "O 2p": 8, "the rest": 4}, "shares_of_the_highest_filled_state_percent": {"O 2p": 98, "the rest": 1}, "shares_of_the_lowest_empty_state_percent": {"Hf 5d": 51, "Zr 4d": 47, "O 2p": 1}}, "structure": {"cell": {"a": 5.067, "c": 10.419}, "sites": [["Hf", "2a", 0, 0, 0], ["Hf", "4d", 0, 0.5, 0.25], ["Zr", "2b", 0, 0, 0.5], ["O", "8i", 0.2487, 0.2487, 0.0985], ["O", "8i", 0.2498, 0.2498, 0.3478]], "relaxed_in": "r²SCAN", "starting_structure": "an ordered model of a disordered alloy, made by putting other elements into a structure from the Materials Project or the Crystallography Open Database and relaxing it with the learned potential PET-OMat"}, "ground_state": {"method": "r²SCAN", "program": "our DFT code", "energy_above_hull_meV_per_atom": 43, "magnetic_order": "none"}, "run_times": {"this_property": ["Our DFT code, r²SCAN single point with density of states (12 atoms, 6×6×6 k-mesh, 12×12×12 k-mesh for the density of states): 16 s on 16 vCPUs (AMD EPYC)."]}}